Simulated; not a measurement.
{"formula": "CaAg3", "space_group": "R-3m", "property": "plasma frequency and Fermi velocity", "method": {"name": "r²SCAN", "program": "The DFT code and BoltzTraP2 26.3.1", "known_error": "In our tests on 28 metals, its plasma frequencies missed the measured ones by 13% in the median and were mostly too high, most of all in the magnets Fe and FeSn, at 1.7 and 2.6 times the measured."}, "notes": ["BoltzTraP2 interpolated the bands from 4336 irreducible k-points. The sums over the Fermi surface are at 300 K, without spin–orbit coupling. The plasma frequency is Drude's, unscreened. All electrons are taken to have one mean free path λ, which isn't calculated. Correlations that make electrons heavier are left out."], "caution": "The crystal's structure or ground state is in some doubt; see the notes after the results.", "values": {"plasma_frequency_eV": 4.7, "rms_fermi_velocity_1e5_m_per_s": 6.96, "resistivity_times_mean_free_path_1e-16_ohm_m2": 16.8, "lowest_plasma_frequency_eV": 4.53, "highest_plasma_frequency_eV": 5.02, "resistivity_times_mean_free_path_along_best_axis_1e-16_ohm_m2": 15.2, "resistivity_times_mean_free_path_along_worst_axis_1e-16_ohm_m2": 17.8}, "structure": {"cell": {"a": 5.651, "c": 27.709}, "sites": [["Ca", "3a", 0, 0, 0], ["Ca", "6c", 0, 0, 0.1409], ["Ag", "3b", 0, 0, 0.5], ["Ag", "6c", 0, 0, 0.3332], ["Ag", "18h", 0.1654, 0.8346, 0.2496]], "relaxed_in": "r²SCAN", "starting_structure": "a calculated one from the Alexandria database"}, "ground_state": {"method": "r²SCAN", "program": "dft", "energy_above_hull_meV_per_atom": 15, "magnetic_order": "none"}, "notes_on_the_results": {"notes": ["The plasma frequency is 4.53 eV in the ab plane and 5.02 along c, with a root mean square of 4.70. On their own k-mesh, these sums have 0.37 states per eV and atom at the Fermi level.", "The resistivity times λ is 17.8 × 10⁻¹⁶ Ω m² in the ab plane and 15.2 along c, with a harmonic mean of 16.8.", "The remaining notes are on the crystal's structure and ground state.", "Learned potentials relaxed some other structures of this formula and put them higher, and DFT didn't calculate them, so one may still be lower."]}, "run_times": {"this_property": ["r²SCAN single point with band energies (12 atoms, 196 k-points, bands at 35 k-points): 33 s on 4 vCPUs (Intel Xeon).", "r²SCAN single point with band energies, 17 runs (12 atoms, 196 k-points): from 26 s (bands at 723 k-points) to 99 s (bands at 320 k-points) on 16 vCPUs, summing to 13 min.", "BoltzTraP2, band interpolation and Boltzmann transport, 5 runs (12 atoms, 8 bands): from 8 s (35 irreducible k-points) to 22 s (1,513 irreducible k-points) on 4 vCPUs (AMD EPYC), summing to 64 s.", "BoltzTraP2, band interpolation and Boltzmann transport (12 atoms, 8 bands, 4,336 irreducible k-points): 1.8 min on 32 vCPUs (AMD EPYC).", "Together these used 4.4 vCPU-hours."]}}